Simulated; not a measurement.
{"formula": "Bi2Te2O5(TeO3)2", "space_group": "P2_1/c", "property": "point defect", "of": {"defect": "Bi on Te's site", "site": ["Te", "4e", 0.1827, 0.6431, 0.0722]}, "method": {"name": "HSE06 supercell at one k-point, with the atoms held where r²SCAN left them after a search in PBEsol, and corrected for its size", "program": "VASP 6.6.1, with our DFT code for the band gap and the permittivities, and pydefect 0.10.1 for the correction", "known_error": "This sort of defect wasn't checked systematically, but donors' levels deeper than 0.1 eV were 0.3 eV from measured ones on average, and anion vacancies' 0.5 eV; it binds localised holes less deeply than our study in r²SCAN, by up to 2 eV in the widest gaps."}, "notes": ["Only the nearest neighbours are listed, so longer bonds may be left out.", "In such a compound of Bi, HSE06's gap may be too wide as well as too narrow, and the levels' depths err with it.", "The remaining notes are on the crystal's structure and ground state.", "Without spin–orbit coupling, the gap in r²SCAN of a compound of Pb, Bi or Po can be far wider than the real one, as it is in PbTe and Bi₂Te₃.", "With spin–orbit coupling a gap in r²SCAN is usually too narrow, so it needn't be nearer the real one than the gap without."], "caution": "Some of these results are doubtful; see the notes after them.", "values": {"host_band_gap_eV": 4.07, "stable_charges": null, "transition_levels": [{"charges": "+1/-1", "above_valence_band_eV": null, "below_conduction_band_eV": null}]}, "structure": {"cell": {"a": 7.019, "b": 8.015, "c": 19.64, "beta": 105.76}, "sites": [["Bi", "4e", 0.143, 0.1183, 0.0778], ["Bi", "4e", 0.347, 0.6106, 0.915], ["Te", "4e", 0.0351, 0.1643, 0.2542], ["Te", "4e", 0.1827, 0.6431, 0.0722], ["Te", "4e", 0.3395, 0.1197, 0.926], ["Te", "4e", 0.4874, 0.0846, 0.7424], ["O", "4e", 0.0571, 0.6762, 0.9702], ["O", "4e", 0.0637, 0.6466, 0.3444], ["O", "4e", 0.0991, 0.0717, 0.958], ["O", "4e", 0.2062, 0.5226, 0.7666], ["O", "4e", 0.2077, 0.154, 0.7493], ["O", "4e", 0.2439, 0.169, 0.3925], ["O", "4e", 0.321, 0.6544, 0.5836], ["O", "4e", 0.3673, 0.519, 0.0373], ["O", "4e", 0.3856, 0.6033, 0.1885], ["O", "4e", 0.4616, 0.1724, 0.0218], ["O", "4e", 0.4765, 0.224, 0.6649]], "relaxed_in": "r²SCAN", "starting_structure": "a measured one from the Crystallography Open Database"}, "ground_state": {"method": "r²SCAN", "program": "our DFT code", "energy_above_hull_meV_per_atom": 0, "magnetic_order": "none"}, "notes_on_the_results": {"notes": ["Charges from +1 to −1 were calculated, in a supercell of 136 atoms whose images lie 10.7 Å apart. There, at one mean-value k-point, away from Γ, VASP relaxed ten defect structures with PBEsol, and then, with r²SCAN, the best at each charge that the defect held. A relaxation stops, often at its first step in the second functional, once it is predicted to gain under 4 meV more in the first or 8 meV in the second, and that gain is counted. One that runs out of steps may have up to 50 meV left. The size correction (after Kumagai and Oba) uses a static permittivity of 25 to 30 by axis. Of three sites it is on the one that is lowest at a charge of −1, by 0.00 and 0.06 eV in PBEsol. Its other charges were started only there, and on another site its levels may differ. Of the four sites that Te has, only three were calculated.", "VASP then ran HSE06 on four of the defect's structures and on the perfect cell, with the atoms held. Those are the states that were stable in r²SCAN or might become so, and the hybrid hasn't tested any other charge. The valence-band top is the perfect cell's highest level, moved by r²SCAN's step from its k-point to the true top, and the gap of 4.1 eV is HSE06's by our DFT code. These values leave out spin–orbit coupling, which narrows the ground state's gap by 0.27 eV.", "The study in r²SCAN has these doubts. At a charge of +1, but for the move of the valence-band top to HSE06's, holes are bound hardly more deeply than in the perfect crystal, if at all, and may lie on the host. So that charge isn't counted. The charge 0 misses being stable by 0.42 eV. But its hole is taken to move with the valence-band top from r²SCAN to HSE06, which adds 0.50 eV, while those at +1 aren't, in much the same structure. So it may be stable, and its energy and levels aren't settled. Whether a charge more positive than 0 is stable isn't known, since that turns on an energy that this method can't give. The hybrid ran only on its structures, so a level beside a charge of +1 isn't settled here either.", "As the Fermi level rises through the gap, the defect's charge seems to go from +1 to −1. (+1/−1) isn't settled, and came out 1.13 eV above the valence-band top and 2.93 eV below the conduction-band bottom. It takes more than one electron at once (negative U), and there the charge 0 lies 0.51 eV higher.", "Counting from the valence-band top, the study from r²SCAN's energies, in the same gap, has (+1/−1) at 1.17 eV. Not all of that study's levels are settled.", "At a charge of −1, it has 4 O at 2.14 to 2.51 Å, where Te had 4 O at 1.87 to 2.36 Å. At a charge of +1, it has 4 O at 2.13 to 2.45 Å, where Te had 4 O at 1.87 to 2.36 Å (of which 1 O is now 2.68 Å away), and 2 O atoms have moved 1.3 to 1.4 Å off their sites.", "The remaining notes are on the crystal's structure and ground state.", "The ground state's band edges weren't searched for again with spin–orbit coupling, so its gap with that may be too wide."]}, "run_times": {"this_property": ["Our DFT code, r²SCAN single point (68 atoms, 12 k-points): 15 s on 16 vCPUs (AMD EPYC).", "Our DFT code, HSE06 single point with band energies (68 atoms, 4 k-points, bands at 3 k-points): 6.6 min on 32 vCPUs (AMD EPYC).", "Our DFT code, r²SCAN single point with band energies (68 atoms, 24 k-points, bands at 4 k-points): 29 s on 16 vCPUs (AMD EPYC).", "Our DFT code, r²SCAN DFPT Γ-point phonons, permittivity and Born charges with their ground state (68 atoms, 12 k-points, further k-points of its own for the field's response): 11 min on 16 vCPUs (AMD EPYC).", "Our DFT code, r²SCAN DFPT Γ-point phonons with their ground state (68 atoms, 40 k-points): 42 min on 16 vCPUs (AMD EPYC).", "pydefect, finite-size charge corrections, 20 runs: 2 to 7 s each on 4 vCPUs, summing to 70 s.", "Its runs, timed or not, include those on the perfect crystal, and the semilocal search for the defect's structures."]}}